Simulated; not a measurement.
{"fragment": "Rh(CH3NC(CH2)NCH3)", "formula": "RhC4H8N2", "face": "MnP-type RhSi(011)", "about": "Part of a network of reactions for the thermal atomic layer deposition of RhSi on itself. The slab was cut from the crystal at rev-vdW-DF2's lattice (a = 5.570, b = 3.107, c = 6.393 Å), and is 7.0 Å thick, with its lowest 50% of atoms held and Si outermost. In rev-vdW-DF2 it had the lowest surface energy of 38 endings of 9 low-index faces that aren't polar, each in its smallest cell, at chemical potentials midway between those of the film's equilibria with its two neighbouring solids. In rev-vdW-DF2's tests of this slab with Cl, CO and an adatom, a finer k-mesh than the energies' moved an energy of adsorption by up to 0.02 eV (1.2%), and more held layers by 0.05 eV (3.8%), where the percentages are of those energies' mean size. The film is taken to be this form of the crystal, though it may grow in another, or be amorphous.", "method": "Plane-wave PAW DFT. rev-vdW-DF2 made the structures and vibrations, from starts that learned potentials proposed, and r²SCAN+rVV10, optB88-vdW and RPBE are single points on those structures. optB88-vdW is close kin to rev-vdW-DF2, so their agreement shows little, and RPBE has no dispersion, so it binds large fragments too weakly. A star marks what is adsorbed. Each fragment is alone in its cell on a clean face, where a film that grows is crowded and rough. Energies are electronic, with no zero-point energy unless they say so. The slab is Rh48Si48, with its lowest 48 atoms held, in a cell of 1.58 nm² by 25 Å, with a dipole correction. Its k-mesh is 2×2 shifted for structures and 2×2 shifted for energies, which are extrapolated from a Gaussian smearing of 0.2 eV. Each energy had a search for lower electronic states. rev-vdW-DF2's also tested for a magnet, and the other methods have spin only where it found one. Free molecules and solids were relaxed in rev-vdW-DF2 too, in cells and meshes of their own, and each method has one cutoff for them and the slab. Atoms count as bonded within 1.22 times the sum of their covalent radii plus 0.1 Å, and hollows of different stacking aren't told apart. Wavenumbers are with the slab held still, so by the reduced mass the stretch of a bond to one of its atoms is too low, by up to about half where that atom is much the lighter.", "search": "The learned potential PET-MAD relaxed 112 starts, which were made by docking it at random sites. It then tried 96 changes to the lowest. Another learned potential relaxed 144 more starts. DFT relaxed 3 of the proposed structures.", "known_errors": ["Against 9 binding energies of H, O and small molecules on Ru, Rh and Ir, derived from measurements, the mean absolute error was 0.33 eV (29% of the mean size) in rev-vdW-DF2, 0.49 (43%) in r²SCAN+rVV10, 0.33 (29%) in optB88-vdW and 0.29 (25%) in RPBE. In rev-vdW-DF2, all of them were too strong. RPBE's error is mostly that of NH₃ and two alkanes, which it binds too weakly or not at all. In rev-vdW-DF2, 7 differences between them of over 0.2 eV (0.61 on average) were 25% off, and 100% had the right sign. So rev-vdW-DF2 missed our pass mark (0.2 eV and 25%, with differences under 50% off and 85% right in sign). Trends between faces are barely tested. No measured case had a halogen, a precursor or a large ligand, or was on Mo or a compound.", "In all 26 whole reactions that were checked against tabulated enthalpies (of metal halides, carbonyls and RuO₄), all four methods put the way from the gaseous precursor to the film too far uphill, by a mean 1.6 to 1.9 eV a molecule (47% to 57% of the mean size). Their spread doesn't show this error, and how it's shared among the steps is unknown.", "A random 75 early fragments were searched again, about three times as hard and from another seed. In rev-vdW-DF2 that found a state over 0.1 eV lower (3% of a mean formation energy) in 6 of them, by at most 0.8 eV. The larger ones among them had had about 50 to 65 starts on PET-MAD, where later ones have 112."], "first_starts_that_became_something_else_on_PET-MAD": {"Rh* + CH3NC(CH2)NCH3*": 4}, "formation_energy_eV": {"reaction": "Rh(solid) + 4 CH4(g) + 2 NH3(g) → Rh(CH3NC(CH2)NCH3)* + 7 H2(g)", "rev-vdW-DF2": 3.54, "r²SCAN+rVV10": 3.97, "optB88-vdW": 3.33, "RPBE": 5.5, "range": "2.17 eV, 53% of their mean size (0.64 eV without RPBE)", "signs": "agree"}, "in_rev-vdW-DF2": {"bonded": "Rh to 4 Rh and 2 Si; C to 1 Si; N to 1 Si", "bonds_to_the_slab_Å": {"Rh1–Si(s)": [2.24, 2.4], "Rh1–Rh(s)": [2.7, 2.85, 2.92, 2.94], "C2–Si(s)": [1.98], "N6–Si(s)": [1.79]}, "own_bonds_Å": {"C2–C5": 1.49, "C5–N6": 1.42, "N6–C7": 1.47, "Rh1–N11": 2.11, "C5–N11": 1.32, "N11–C12": 1.46}, "bader_charge_e": -1.65, "bader_charges_e": {"Rh1": -0.36, "C2": -0.56, "C5": 0.9, "N6": -1.36, "C7": 0.33, "N11": -1.08, "C12": 0.32}, "work_function_eV": {"clean": 4.84, "with_it": 4.35}, "d_band_centre_of_the_bonded_atoms_when_clean_eV": -2.07, "largest_move_of_a_slab_atom_Å": 0.29, "poses_and_their_eV_above_it_on_the_structures_mesh": [["Rh to 4 Rh and 2 Si; C to 1 Si; N to 1 Si", 0.0], ["Rh to 4 Rh and 2 Si; C to 1 Si; N to 1 Si", 0.02], ["Rh to 4 Rh and 2 Si; C to 1 Si; N to 1 Si", 0.09]], "structure_Å": "Rh1 0.00 0.00 0.92; C2 3.92 1.03 2.14; H3 4.78 0.46 2.52; H4 3.81 1.98 2.68; C5 2.68 0.20 2.13; N6 2.81 -1.20 1.94; C7 2.02 -2.03 2.87; H8 2.33 -3.08 2.74; H9 0.93 -1.97 2.69; H10 2.22 -1.72 3.91; N11 1.47 0.71 2.26; C12 1.33 2.10 2.70; H13 0.28 2.31 2.90; H14 1.90 2.28 3.63; H15 1.68 2.81 1.93; Si(s) 0.04 -0.07 -1.48; Rh(s) 0.24 2.32 -0.85; Rh(s) 0.78 -2.27 -0.79; Rh(s) -1.88 -1.25 -0.56; Rh(s) 2.28 0.33 -0.75; Si(s) -1.77 1.20 0.26; Si(s) 4.31 1.40 0.24; Si(s) 3.03 -1.74 0.25"}, "run_times": ["a search for a fragment's poses with the learned potential PET-MAD (111 atoms): 796 s on 16 vCPUs (AMD EPYC).", "relaxations with a learned potential, and not DFT (111 atoms): 40 s on one shared H100.", "rev-vdW-DF2 relaxation of a slab, 4 runs (96 to 111 atoms): 34 to 450 s each on 16 vCPUs (AMD EPYC, Intel Xeon).", "rev-vdW-DF2 single point on a slab, with a search for lower electronic states, 3 runs (96 to 111 atoms): 30 to 306 s each on 16 vCPUs (AMD EPYC).", "r²SCAN+rVV10 single point on a slab, with a search for lower electronic states, 2 runs (96 to 111 atoms): 138 to 505 s each on 16 vCPUs (AMD EPYC, Intel Xeon).", "optB88-vdW single point on a slab, with a search for lower electronic states, 2 runs (96 to 111 atoms): 26 to 121 s each on 16 vCPUs (AMD EPYC, Intel Xeon).", "RPBE single point on a slab, with a search for lower electronic states, 2 runs (96 to 111 atoms): 19 to 76 s each on 16 vCPUs (AMD EPYC, Intel Xeon).", "rev-vdW-DF2 force constants of an adsorbate by finite differences in the DFT code, 3 runs (111 atoms): 679 to 826 s each on 16 vCPUs (AMD EPYC)."]}